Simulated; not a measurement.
{"formula": "CoAsS", "space_group": "P2_13", "property": "quasiparticle band gap", "method": {"name": "G₀W₀ from r²SCAN with the DFT code's correction for the incomplete basis, without phonons or spin–orbit coupling, but for the values that name the coupling", "program": "The DFT code, with the basis correction from", "known_error": "In our tests on 9 compounds of Fe, Co or Ni, G₀W₀ from r²SCAN with the basis correction and the self-energy's diagonal alone missed 9 measured band gaps by 0.3 eV on average (by 35% in the median) and by 0.4 at worst, and was too wide in 8 and too narrow in 1. Spin–orbit coupling was included in 7 of those tests."}, "notes": ["If the gap lies between d levels of Co, it is among the least sure in GW, and can change by over 0.5 eV with the functional that GW starts from.", "For the gap with spin–orbit coupling, each band edge is moved as the coupling moves it in r²SCAN.", "Coordinates of k are in the reciprocal axes of the conventional cell.", "The remaining notes are on the crystal's structure and ground state.", "A real form can lie above another if it is made at high pressure or temperature. DFT can also misrank two forms, as r²SCAN puts rutile above anatase, and hcp Co above bcc."], "caution": "The crystal's structure or ground state is in some doubt; see the notes after the results.", "structure": {"cell": {"a": 5.561}, "sites": [["Co", "4a", 0.0065, 0.0065, 0.0065], ["As", "4a", 0.3798, 0.3798, 0.3798], ["S", "4a", 0.6176, 0.6176, 0.6176]], "relaxed_in": "r²SCAN", "starting_structure": "a calculated one from the Materials Project"}, "values": {"band_gap_eV": 1.37, "gap_type": "indirect", "valence_top_at": "near k = (0.36, 0, 0.34)", "conduction_bottom_at": "near k = (0.11, 0, 0)", "least_direct_gap_eV": 1.59, "least_direct_gap_at": "near k = (0.28, 0, 0)", "numerical_error_eV": 0.25, "quasiparticle_weight_at_valence_top": 0.75, "quasiparticle_weight_at_conduction_bottom": null, "gap_between_the_same_states_in_r²SCAN_eV": null, "gap_between_the_same_states_with_bare_exchange_eV": null, "band_gap_with_spin_orbit_eV": 1.34, "least_direct_gap_with_spin_orbit_eV": 1.58}, "measured": ["Measured on CoAsS (cobaltite, Pca21): band gap 0.6 eV (298 K).", "Measured on CoAsS (cobaltite, Pca21): band gap 0.75 eV (298 K)."], "ground_state": {"method": "r²SCAN", "program": "dft", "energy_above_hull_meV_per_atom": 12, "band_gap_eV": 1.13, "magnetic_order": "none"}, "notes_on_the_results": {"notes": ["On 54 k-points, with the screening and the empty bands cut off at 100 eV, G₀W₀'s gap is an unconverged 1.87 eV at the final edges' k-points. Extrapolating the mesh, from 32 and 54 points, changes that by +0.01 eV. The DFT code's own correction for the incomplete basis, taken from two further runs on that finer mesh, one without it and one with it and with the program's own choice of bands and screening cutoff, changes it by −0.52 eV. An edge lies between the mesh's points, where the correction is interpolated. The numerical error is about ±0.25 eV, mostly from the basis. The basis's share of that error isn't measured for this crystal, but is taken as 40% of the correction, and at least 0.25 eV.", "The correction brings another state to the conduction bottom, which lies between the mesh's points, so its weight Z and the gaps between the same states aren't given.", "The compact d levels of Co converge very slowly with the basis in GW, so where they form a band edge, the gap rests on the DFT code's correction for that basis, and may be off by a few tenths of an eV. Its accuracy isn't established for Co, where the error may be larger.", "As is usual, this G₀W₀ takes only the self-energy's diagonal, and linearises the quasiparticle equation. The weights Z are from the runs without the basis correction.", "The DFT code gives the quasiparticle levels and their correction for the basis, and our own scripts extrapolate them in k-points and interpolate them onto a denser mesh of k-points.", "The remaining notes are on the crystal's structure and ground state.", "The crystal lies 12 meV per atom above another structure of this formula, one from the Materials Project in space group Pmn2_1."]}, "run_times": {"this_property": ["G₀W₀@r²SCAN quasiparticle energies with their ground state, 2 runs (12 atoms, 466 bands, 100 eV screening cutoff): 41 s (32 k-points) and 51 s (54 k-points) on 4 vCPUs (AMD EPYC).", "r²SCAN single point with band energies, 2 runs (12 atoms, 54 k-points): 7 s (bands at 5 k-points) and 8 s (bands at 8 k-points) on 4 vCPUs (AMD EPYC).", "G₀W₀@r²SCAN quasiparticle energies without the basis correction, with their ground state (12 atoms, 54 k-points, 466 bands, 100 eV screening cutoff): 38 s on 4 vCPUs (Intel Xeon).", "G₀W₀@r²SCAN quasiparticle energies with the basis correction, with their ground state (12 atoms, 54 k-points, 328 bands, 100 eV screening cutoff): 40 s on 4 vCPUs (Intel Xeon).", "r²SCAN+SOC single point with band energies (12 atoms, 54 k-points, with a search for the band edges over many further k-points): 22 s on 16 vCPUs (AMD EPYC).", "Together these used 18 vCPU-minutes."]}}